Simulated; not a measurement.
{"formula": "MoTe2", "space_group": "P6_3/mmc", "property": "self-trapping of a carrier as a small polaron", "of": {"carrier": "hole"}, "method": {"name": "r²SCAN+rVV10 supercell at one k-point, searched from several distortions in PBEsol, with the carrier's self-interaction avoided by taking its energy from an orbital of the distorted, neutral cell and its forces from a run with a twentieth of it", "program": "VASP 6.6.1, with our DFT code for the permittivities", "known_error": "In 34 cases in oxides and halides, of which only three were free holes, it agreed with measurement on whether a carrier traps itself."}, "notes": ["A starting distortion around a single atom was calculated for Mo and Te.", "The values leave out spin–orbit coupling.", "The remaining notes are on the crystal's structure and ground state.", "Without spin–orbit coupling, a narrow gap in r²SCAN+rVV10 of a compound of Sb, Te, Hg or Tl can be too wide as well as too narrow."], "values": {"trapping_energy_eV": 0.0}, "structure": {"cell": {"a": 3.542, "c": 14.18}, "sites": [["Mo", "2c", "1/3", "2/3", 0.25], ["Te", "4f", "1/3", "2/3", 0.6234]], "relaxed_in": "r²SCAN+rVV10", "starting_structure": "a measured one from the Crystallography Open Database"}, "ground_state": {"method": "r²SCAN+rVV10", "program": "our DFT code", "energy_above_hull_meV_per_atom": 0, "magnetic_order": "none"}, "notes_on_the_results": {"notes": ["The supercell has 54 atoms, and its images lie 10.6 Å apart. In that cell, at one mean-value k-point, away from Γ, VASP relaxed five starting distortions with PBEsol, in which none bound the hole, and then the likeliest of them with r²SCAN+rVV10. In r²SCAN+rVV10, at that k-point, the undistorted cell's highest filled orbital is 75% on Mo and 25% on Te, counting only what lies within spheres about the atoms.", "No self-trapped hole was found. From the likeliest starting structure it spread too far to count as localised in both functionals, even when the forces that it exerts on the atoms were artificially increased. So the trapping energy is given as 0. A large polaron, wider than the cell, isn't ruled out."]}, "run_times": {"this_property": ["Our DFT code, r²SCAN single point, 2 runs (6 atoms): 9 s (363 k-points) and 11 s (98 k-points) on 4 vCPUs.", "Our DFT code, r²SCAN single point with band energies, 2 runs (6 atoms, 243 k-points): 5 s (bands at 14 k-points) and 10 s (bands at 91 k-points) on 4 vCPUs.", "Our DFT code, r²SCAN DFPT Γ-point phonons, permittivity and Born charges with their ground state (6 atoms, 243 k-points, 243-point k-mesh for the density and further k-points of its own for the field's response): 24 s on 16 vCPUs (AMD EPYC)."]}}